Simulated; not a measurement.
{"conductor": "Al3Zr (D023)", "space_group": "I4/mmm (139)", "shape": "a free-standing (001) film with both faces ending in Al that, as cut, lies 2.14 Å above the next layer, of Al and Zr", "atoms_in_the_bare_cut's_repeat": "Al38Zr12", "nominal_thickness_nm_at_r²SCAN's_lattice": 5.38, "series": ["The (001) films of Al3Zr (D023) with both faces ending in Al that, as cut, lies 2.14 Å above the next layer, of Al and Zr"], "about": "The ballistic conductance counts the channels that are open along the current, with the atoms at rest. It's the most that this perfect periodic structure could pass, with ideal contacts, and isn't a resistivity: a real line conducts far less once it's longer than a mean free path, and roughness can scatter its surface's states most.", "method": "Plane-wave PAW DFT in VASP, in r²SCAN, PBEsol, RPBE and PBEsol+SOC, at 450 eV, with the datasets Al and Zr_sv, about 15 Å of vacuum and no dipole correction. The structure is r²SCAN's, and in PBEsol and RPBE it's scaled evenly to that method's own bulk volume, without being relaxed again. PBEsol+SOC adds spin–orbit coupling to PBEsol's converged potential, without further self-consistency. The self-consistent run, which gives the work function, has a Gaussian smearing of 0.06 eV, and k-points that span 60 Å or more. In its fixed potential we took the bands and their slopes at 78 k-points in r²SCAN. Our own script then continued each level linearly across its cell of that mesh, found the chemical potential at 300 K, and averaged the number of open channels over the electrons' energies. The bulk's values are calculated likewise, along the same direction. The nominal thickness is that of a layer that holds the conductor's atoms at the bulk's mean volume for an atom. The excess energy is at 0 K, over as much of the bulk crystal as its atoms make, with the rest as Al metal. That is a lower bound, as the conductor may form a richer compound before it can stand beside that element. 1 fΩ m² is 10⁻¹⁵ Ω m², and one quantum is 77.5 µS.", "structure_found_by": "It's a flat cut through the crystal. It keeps r²SCAN's bulk lattice along its plane, in the shortest repeat. PBEsol relaxed all its atoms, both as cut and from a shaken start with no symmetry. The shaken one ended no lower, to within 13 meV, so r²SCAN then relaxed the other. Longer repeats and other packings weren't searched, so it needn't be the lowest form, and a real film might reconstruct or break up. r²SCAN's relaxation has 0.1 eV of smearing, and k-points that span 40 Å or more. With those it also tried a start with parallel moments and one with mixed signs. No moment of 0.1 μB stayed that lowers the cell by 3 meV, so the final runs start with no spin.", "tests": "Our sums gave free electrons' exact conductance within 1% in one, two and three dimensions, but they can miscount at a node or a small gap, usually upwards, unless the mesh there is very fine. Several metals' bulk conductances are within about 1% of those that a second code, our DFT code, gave by another method, and CoSi's and CuAl2's within 3%. A finer mesh moved most tested bulks' by at most about 1%. In seven films, of Cu, Ru, Mo, NiAl, MoP, CoSi and NbAs, a cutoff of 600 eV, 5 Å more vacuum, denser k-points or a finer mesh for the bands moved r²SCAN's conductance by at most 1.1%, its excess energy by 0.4% and its work function by 0.03 eV (0.7%). ", "lab_check": "The conductance hasn't been checked against measurements. The work functions missed our check, on 24 clean faces of ten elements, in films of 1.5 nm or more, against Derry, Kern and Worth's recommended values (as arXiv:1902.07811 quotes them). On average r²SCAN's were 0.28 eV (5.9%) off, PBEsol's 0.20 eV (4.2%) and RPBE's 0.41 eV (8.7%), mostly too low, where our mark was 5%. Their changes between faces were 38 to 43% off, against a mark of 35%, though about 89% had the right sign.", "results": {"r²SCAN": {"ballistic_conductance_along": {"[010]": {"in_quanta_of_2e2_over_h_per_nm_of_width": 30.1, "per_area_of_the_cross_section_per_fOhm_m2": 0.433, "the_bulk's_per_fOhm_m2": 0.435, "over_the_bulk's": 0.996, "quanta_with_the_chemical_potential_shifted_by_eV": {"-0.2": 28.0, "-0.1": 29.1, "+0.1": 31.0, "+0.2": 31.1}, "conductivity_over_the_bulk's_if_all_states_had_one_lifetime": 0.935}, "[110]": {"in_quanta_of_2e2_over_h_per_nm_of_width": 29.8, "per_area_of_the_cross_section_per_fOhm_m2": 0.429, "the_bulk's_per_fOhm_m2": 0.43, "over_the_bulk's": 0.999, "quanta_with_the_chemical_potential_shifted_by_eV": {"-0.2": 27.8, "-0.1": 28.8, "+0.1": 30.6, "+0.2": 31.0}, "conductivity_over_the_bulk's_if_all_states_had_one_lifetime": 0.935}}, "density_of_states_at_the_chemical_potential_per_eV_and_atom_of_the_conductor": 0.298, "the_bulk's_density_of_states": 0.238, "work_function_eV": 4.2, "excess_energy_eV_per_atom": 0.056, "excess_energy_per_nominal_surface_J_m2": 1.42}, "PBEsol": {"lengths_scaled_by": 0.9977, "ballistic_conductance_along": {"[010]": {"in_quanta_of_2e2_over_h_per_nm_of_width": 30.5, "per_area_of_the_cross_section_per_fOhm_m2": 0.44, "the_bulk's_per_fOhm_m2": 0.442, "over_the_bulk's": 0.997, "quanta_with_the_chemical_potential_shifted_by_eV": {"-0.2": 28.2, "-0.1": 29.8, "+0.1": 31.8, "+0.2": 32.5}, "conductivity_over_the_bulk's_if_all_states_had_one_lifetime": 0.937}, "[110]": {"in_quanta_of_2e2_over_h_per_nm_of_width": 30.1, "per_area_of_the_cross_section_per_fOhm_m2": 0.435, "the_bulk's_per_fOhm_m2": 0.435, "over_the_bulk's": 1.0, "quanta_with_the_chemical_potential_shifted_by_eV": {"-0.2": 28.1, "-0.1": 29.4, "+0.1": 31.4, "+0.2": 32.4}, "conductivity_over_the_bulk's_if_all_states_had_one_lifetime": 0.937}}, "density_of_states_at_the_chemical_potential_per_eV_and_atom_of_the_conductor": 0.318, "the_bulk's_density_of_states": 0.256, "work_function_eV": 4.2, "excess_energy_eV_per_atom": 0.057, "excess_energy_per_nominal_surface_J_m2": 1.43}, "RPBE": {"lengths_scaled_by": 1.0113, "ballistic_conductance_along": {"[010]": {"in_quanta_of_2e2_over_h_per_nm_of_width": 30.2, "per_area_of_the_cross_section_per_fOhm_m2": 0.43, "the_bulk's_per_fOhm_m2": 0.428, "over_the_bulk's": 1.01, "quanta_with_the_chemical_potential_shifted_by_eV": {"-0.2": 27.5, "-0.1": 29.7, "+0.1": 31.4, "+0.2": 32.5}, "conductivity_over_the_bulk's_if_all_states_had_one_lifetime": 0.942}, "[110]": {"in_quanta_of_2e2_over_h_per_nm_of_width": 29.9, "per_area_of_the_cross_section_per_fOhm_m2": 0.426, "the_bulk's_per_fOhm_m2": 0.422, "over_the_bulk's": 1.01, "quanta_with_the_chemical_potential_shifted_by_eV": {"-0.2": 27.5, "-0.1": 29.5, "+0.1": 31.0, "+0.2": 32.2}, "conductivity_over_the_bulk's_if_all_states_had_one_lifetime": 0.942}}, "density_of_states_at_the_chemical_potential_per_eV_and_atom_of_the_conductor": 0.324, "the_bulk's_density_of_states": 0.261, "work_function_eV": 4.11, "excess_energy_eV_per_atom": 0.049, "excess_energy_per_nominal_surface_J_m2": 1.2}, "PBEsol+SOC": {"lengths_scaled_by": 0.9977, "ballistic_conductance_along": {"[010]": {"in_quanta_of_2e2_over_h_per_nm_of_width": 30.2, "per_area_of_the_cross_section_per_fOhm_m2": 0.437, "the_bulk's_per_fOhm_m2": 0.441, "over_the_bulk's": 0.989, "quanta_with_the_chemical_potential_shifted_by_eV": {"-0.2": 28.2, "-0.1": 29.7, "+0.1": 31.6, "+0.2": 32.1}, "conductivity_over_the_bulk's_if_all_states_had_one_lifetime": 0.931}, "[110]": {"in_quanta_of_2e2_over_h_per_nm_of_width": 29.9, "per_area_of_the_cross_section_per_fOhm_m2": 0.432, "the_bulk's_per_fOhm_m2": 0.434, "over_the_bulk's": 0.995, "quanta_with_the_chemical_potential_shifted_by_eV": {"-0.2": 28.1, "-0.1": 29.3, "+0.1": 31.2, "+0.2": 31.9}, "conductivity_over_the_bulk's_if_all_states_had_one_lifetime": 0.931}}, "density_of_states_at_the_chemical_potential_per_eV_and_atom_of_the_conductor": 0.319, "the_bulk's_density_of_states": 0.256}}, "agreement_on_the_conductance_per_area": {"[010]": {"range_across_methods_as_percent_of_their_mean": 2, "it_is": "within 3% of the bulk's in at least one method"}, "[110]": {"range_across_methods_as_percent_of_their_mean": 2, "it_is": "within 3% of the bulk's in at least one method"}}, "inside_the_film": {"about": "In r²SCAN. The shares of the conductance along [010] weigh each state by its projections on the atoms' spheres, which favour d orbitals.", "layers": 37, "spacings_of_the_top_layers_in_the_bulk_and_here_A": [[2.143, 2.088], [0.117, 0.054], [2.044, 2.062]], "percent_of_the_conductance_by_layer_from_the_top": [["Al2", 3.8], ["Al", 0.7], ["Zr", 6.8], ["Al2", 1.6], ["Zr", 5.8], ["Al", 0.7], ["Al2", 1.2], ["Al", 0.7], ["Zr", 5.4], ["Al2", 1.2], ["Zr", 5.5], ["Al", 0.6], ["Al2", 1.3], ["Al", 0.7], ["Zr", 5.5], ["Al2", 1.2], ["Zr", 5.7], ["Al", 0.7], ["Al2", 1.3], ["Al", 0.7], ["Zr", 5.7], ["Al2", 1.2], ["Zr", 5.5], ["Al", 0.7], ["Al2", 1.3], ["Al", 0.6], ["Zr", 5.5], ["Al2", 1.2], ["Zr", 5.4], ["Al", 0.7], ["Al2", 1.2], ["Al", 0.7], ["Zr", 5.8], ["Al2", 1.6], ["Zr", 6.8], ["Al", 0.7], ["Al2", 3.8]], "surface_states": {"about": "States with over three quarters of their weight within 5 Å of the outermost atoms. We haven't tested which of them are topological.", "percent_of_the_conductance": 7, "percent_of_the_atoms_that_lie_there": 24}}, "structure_in_r²SCAN": {"repeat_A": [[3.998, 0.0, 0.0], [0.0, 3.998, 0.0]], "currents'_directions": {"[010]": [1.0, 0.0, 0.0], "[110]": [0.707, -0.707, 0.0]}, "atoms_A": [["Al", 1.999, 0.0, 7.586], ["Al", 0.0, -1.999, 7.586], ["Al", 0.0, 0.0, 9.674], ["Zr", 1.999, -1.999, 9.728], ["Al", 0.0, -1.999, 11.789], ["Al", 1.999, 0.0, 11.789], ["Zr", 1.999, -1.999, 13.81], ["Al", 0.0, 0.0, 13.961], ["Al", 0.0, -1.999, 16.071], ["Al", 1.999, 0.0, 16.071], ["Al", 1.999, -1.999, 18.226], ["Zr", 0.0, 0.0, 18.326], ["Al", 1.999, 0.0, 20.377], ["Al", 0.0, -1.999, 20.377], ["Zr", 0.0, 0.0, 22.42], ["Al", 1.999, -1.999, 22.538], ["Al", 1.999, 0.0, 24.685], ["Al", 0.0, -1.999, 24.685], ["Al", 0.0, 0.0, 26.832], ["Zr", 1.999, -1.999, 26.946], ["Al", 0.0, -1.999, 28.992], ["Al", 1.999, 0.0, 28.992], ["Zr", 1.999, -1.999, 31.038], ["Al", 0.0, 0.0, 31.156], ["Al", 0.0, -1.999, 33.3], ["Al", 1.999, 0.0, 33.3], ["Al", 1.999, -1.999, 35.444], ["Zr", 0.0, 0.0, 35.562], ["Al", 1.999, 0.0, 37.608], ["Al", 0.0, -1.999, 37.608], ["Zr", 0.0, 0.0, 39.654], ["Al", 1.999, -1.999, 39.768], ["Al", 1.999, 0.0, 41.915], ["Al", 0.0, -1.999, 41.915], ["Al", 0.0, 0.0, 44.062], ["Zr", 1.999, -1.999, 44.18], ["Al", 0.0, -1.999, 46.223], ["Al", 1.999, 0.0, 46.223], ["Zr", 1.999, -1.999, 48.274], ["Al", 0.0, 0.0, 48.374], ["Al", 0.0, -1.999, 50.529], ["Al", 1.999, 0.0, 50.529], ["Al", 1.999, -1.999, 52.639], ["Zr", 0.0, 0.0, 52.79], ["Al", 1.999, 0.0, 54.811], ["Al", 0.0, -1.999, 54.811], ["Zr", 0.0, 0.0, 56.872], ["Al", 1.999, -1.999, 56.926], ["Al", 1.999, 0.0, 59.014], ["Al", 0.0, -1.999, 59.014]]}, "run_times": ["r²SCAN relaxation of a bulk crystal, in VASP, 4 runs (1 to 8 atoms): 12 to 1,015 s each on 16 vCPUs (AMD EPYC, Intel Xeon).", "r²SCAN bands of a bulk crystal, in VASP (8 atoms): 2,958 s on 32 vCPUs (AMD EPYC).", "PBEsol relaxation of a bulk crystal, in VASP, 4 runs (1 to 8 atoms): 6 to 493 s each on 16 vCPUs (AMD EPYC).", "PBEsol bands of a bulk crystal, in VASP (8 atoms): 1,042 s on 32 vCPUs (Intel Xeon).", "RPBE relaxation of a bulk crystal, in VASP, 4 runs (1 to 8 atoms): 6 to 1,514 s each on 16 vCPUs (AMD EPYC, Intel Xeon).", "RPBE bands of a bulk crystal, in VASP (8 atoms): 1,830 s on 32 vCPUs (AMD EPYC).", "PBEsol bands with spin–orbit coupling of a bulk crystal, in VASP (8 atoms): 4,928 s on 32 vCPUs (Intel Xeon).", "PBEsol relaxation of a film, in VASP, 2 runs (50 atoms): 860 to 4,771 s each on 32 vCPUs (AMD EPYC).", "r²SCAN relaxation of a film, in VASP (50 atoms): 3,787 s on 32 vCPUs (AMD EPYC).", "r²SCAN single point of a film, in VASP, 2 runs (50 atoms): 6,777 to 15,395 s each on 32 vCPUs (AMD EPYC).", "r²SCAN bands of a film, in VASP (50 atoms): 11,530 s on 32 vCPUs (AMD EPYC).", "r²SCAN single point of a bulk crystal, in VASP, 2 runs (1 to 8 atoms): 20 to 1,221 s each on 16 vCPUs (AMD EPYC).", "PBEsol bands of a film, in VASP (50 atoms): 3,331 s on 32 vCPUs (AMD EPYC).", "PBEsol single point of a bulk crystal, in VASP, 2 runs (1 to 8 atoms): 5 to 792 s each on 16 vCPUs (AMD EPYC).", "RPBE bands of a film, in VASP (50 atoms): 3,004 s on 32 vCPUs (Intel Xeon).", "RPBE single point of a bulk crystal, in VASP, 2 runs (1 to 8 atoms): 37 to 383 s each on 16 vCPUs (AMD EPYC).", "PBEsol bands with spin–orbit coupling of a film, in VASP (50 atoms): 10,692 s on 32 vCPUs (AMD EPYC)."]}